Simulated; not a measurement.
{"property": "energy of a planar fault in a random alloy", "host": "GaAs", "host_structure": "zinc-blende", "alloy": "Ga(1−x)In(x)As at x = 0.333", "fault": "intrinsic stacking fault on (1 1 1)", "series": ["The intrinsic stacking fault on (1 1 1) in zinc-blende Ga(1−x)In(x)As"], "definition": "The energy is the excess over the same cell before it slips, for each unit of area. It's the mean over six planes, each slipped in turn in its three directions, with no atoms changing places, and so with no segregation. The alloy is taken as random, in the host's structure, and needn't be stable so.", "method": "r²SCAN, with plane waves and PAW, in a leaning periodic cell of 144 atoms with no vacuum, and one fault in its 20 Å. The cell is a special quasirandom one of our own making, with as many guests in each plane, annealed so that their pairs, and the changes in those on slipping, are near a random alloy's. Its volume and atoms were relaxed. After each slip the atoms and the cell's height relaxed again. The plane waves faded out smoothly about a cutoff of 390 eV, with Gaussian smearing of 0.02 eV, and energies are taken to zero width. It was relaxed on 2×2×1 k-points, and its energy is on 3×3×1. The DFT code's search for lower electronic states ran on each final structure, and included magnetic ones. HSE06 and PBEsol repeated every slip as single points on r²SCAN's structures, at 300 and 300 eV. The structures were scaled by 0.999 for PBEsol, which brings the pure host to that functional's own volume. HSE06 took the coarser mesh, and its energies add r²SCAN's change from that to the finer one. There is no spin–orbit coupling, and no vibration or temperature. r²SCAN took 3 such cells, from different seeds, and the energy is their mean. The other methods took the first alone, and add r²SCAN's change from that to the mean. The details below are the first's.", "known_errors": "The changes from the pure host missed their check against six measured alloys, of Cu, Ag, Ni and Ge. All fell, as measured, but five fell too far, and the median error was 91% (19 mJ/m²). In Cu that can take the energy below zero, where the measured ones stay positive. The one semiconductor was GeSi, whose measured change is within its own error. Real alloys needn't be random. Denser k-meshes moved three metallic alloys' energies by about 2 mJ/m² or less, which is up to a third of a small one. Six pure metals in this short cell were within 3 mJ/m² of their own records, which is 16% for Ag. Dilute cells from different seeds can be alike, and then understate the error.", "fault_energy_mJ_per_m2": {"r2SCAN": 40.2, "HSE06": 34.9, "PBEsol": 38.5}, "agreement": "The methods agree on the sign. They span 5.3, or 14% of their mean size.", "by_cell_r2SCAN_mJ_per_m2": [39.6, 39.5, 41.6], "by_slip_mJ_per_m2": {"r2SCAN": [39.3, 41.2, 38.7, 39.8, 40.1, 32.4, 37.0, 41.4, 38.3, 46.2, 40.2, 39.4, 37.0, 34.8, 47.4, 42.2, 35.8, 42.3], "HSE06": [34.3, 35.8, 33.3, 34.4, 34.6, 27.7, 31.6, 36.0, 33.0, 40.1, 34.7, 33.9, 31.9, 29.7, 41.4, 36.7, 30.6, 36.9], "PBEsol": [37.8, 39.4, 37.0, 38.0, 38.4, 31.4, 35.6, 39.5, 36.5, 43.6, 38.2, 37.5, 35.6, 33.5, 44.8, 40.3, 34.5, 40.4]}, "standard_deviation_of_single_slips_r2SCAN_mJ_per_m2": 3.7, "at_the_fault_r2SCAN": {"on_the_coarser_mesh_mJ_per_m2": 39.7, "expansion_along_the_normal_ang": 0.028, "bonds_across_a_plane": {"As–Ga": {"count": 24.0, "mean_ang": 2.47}, "As–In": {"count": 12.0, "mean_ang": 2.623}}}, "before_the_slip_r2SCAN": {"a_ang": 5.813, "a_over_the_host's": 1.0256, "bonds_in_the_cell": {"As–Ga": {"count": 192.0, "mean_ang": 2.47}, "As–In": {"count": 96.0, "mean_ang": 2.618}}, "mean_bader_charges_e": {"Ga": 0.77, "In": 0.83, "As": -0.79}, "cell_ang": [[12.331, -7.119, 0.0], [0.0, 14.238, 0.0], [0.0, 0.0, 20.136]], "atoms_ang": ["Ga 2.125 1.254 0.384", "Ga 4.099 4.751 0.450", "Ga 6.073 1.176 0.406", "Ga 8.114 4.748 0.433", "In 10.261 1.143 0.360", "In 0.028 11.867 0.381", "Ga 2.145 8.222 0.403", "Ga 4.151 -2.395 0.455", "Ga 6.103 8.247 0.472", "In 8.195 -2.379 0.462", "In 10.305 -5.897 0.403", "Ga 0.081 4.758 0.410", "As 2.047 1.346 2.862", "As 4.111 4.736 2.931", "As 6.016 1.088 2.882", "As 8.084 4.790 2.880", "As 10.237 1.028 2.965", "As -0.019 11.891 2.963", "As 2.188 8.195 2.881", "As 4.246 -2.474 2.919", "As 6.201 8.276 2.947", "As 8.212 -2.386 3.083", "As 10.307 -5.758 3.022", "As 0.023 4.795 2.910", "Ga 4.095 2.389 3.752", "Ga 6.104 5.943 3.763", "In 8.137 2.341 3.806", "In 10.194 5.994 3.842", "In 0.032 9.425 3.769", "In 2.146 -1.132 3.724", "Ga 4.164 9.413 3.720", "Ga 6.166 -1.200 3.800", "Ga 8.210 -4.745 3.806", "Ga 10.281 -1.264 3.793", "Ga 0.039 2.487 3.760", "Ga 2.099 5.886 3.759", "As 4.135 2.384 6.259", "As 6.158 5.907 6.247", "As 8.180 2.395 6.434", "As 10.155 5.880 6.452", "As -0.138 9.582 6.367", "As 2.187 -1.111 6.317", "As 4.106 9.334 6.182", "As 6.164 -1.070 6.271", "As 8.310 -4.842 6.267", "As 10.175 -1.234 6.245", "As 0.048 2.524 6.232", "As 2.158 5.871 6.242", "In 0.006 0.055 7.150", "Ga 2.123 3.558 7.097", "Ga 4.152 0.058 7.129", "Ga 6.130 3.588 7.125", "Ga 8.214 0.023 7.098", "Ga 10.192 3.565 7.257", "In 0.001 7.096 7.130", "In 2.085 10.667 7.191", "Ga 4.144 7.051 7.104", "In 6.168 -3.572 7.113", "Ga 8.142 7.086 7.133", "Ga 10.281 -3.558 7.032", "As 0.117 -0.064 9.756", "As 2.183 3.479 9.584", "As 4.066 -0.102 9.594", "As 6.135 3.686 9.594", "As 8.331 0.066 9.553", "As 10.267 3.609 9.735", "As 0.044 7.257 9.729", "As 2.071 10.647 9.813", "As 4.075 7.100 9.615", "As 6.033 -3.630 9.737", "As 8.061 7.087 9.590", "As 10.296 -3.557 9.480", "Ga 2.135 1.148 10.462", "Ga 4.104 4.764 10.468", "In 6.152 1.214 10.459", "Ga 8.171 4.780 10.442", "Ga 10.302 1.231 10.460", "Ga 0.037 11.839 10.523", "Ga 2.109 8.297 10.524", "Ga 4.075 -2.393 10.562", "Ga 6.087 8.264 10.500", "In 8.205 -2.368 10.513", "In 10.238 -5.972 10.443", "In 0.060 4.760 10.490", "As 2.150 1.145 12.929", "As 4.077 4.714 12.970", "As 6.033 1.122 13.076", "As 8.078 4.821 12.906", "As 10.257 1.082 12.908", "As 0.111 11.923 12.969", "As 2.199 8.221 12.983", "As 4.135 -2.401 13.044", "As 6.173 8.316 12.981", "As 8.200 -2.329 13.146", "As 10.160 -5.806 13.039", "As 0.013 4.882 13.110", "Ga 4.067 2.369 13.841", "Ga 6.071 5.965 13.769", "In 8.186 2.372 13.826", "In 10.256 5.958 13.850", "In 0.037 9.446 13.844", "Ga 2.131 -1.166 13.812", "Ga 4.152 9.458 13.785", "Ga 6.122 -1.189 13.889", "Ga 8.167 -4.688 13.861", "Ga 10.262 -1.170 13.903", "In 0.045 2.397 13.881", "Ga 2.108 5.927 13.869", "As 3.965 2.345 16.321", "As 6.066 5.971 16.233", "As 8.306 2.350 16.431", "As 10.415 5.862 16.466", "As -0.093 9.405 16.474", "As 2.073 -1.087 16.293", "As 4.119 9.359 16.238", "As 6.128 -1.048 16.345", "As 8.354 -4.664 16.311", "As 10.278 -1.147 16.383", "As 0.017 2.399 16.492", "As 2.051 5.914 16.356", "Ga 0.069 0.038 17.203", "Ga 2.040 3.588 17.232", "Ga 4.070 0.041 17.194", "In 6.112 3.542 17.210", "Ga 8.208 0.011 17.177", "Ga 10.276 3.535 17.262", "Ga 0.020 7.065 17.209", "In 2.076 10.674 17.194", "Ga 4.083 7.079 17.173", "In 6.164 -3.543 17.182", "In 8.226 7.115 17.193", "Ga 10.334 -3.485 17.169", "As 0.157 0.077 19.645", "As 2.107 3.588 19.713", "As 4.087 -0.032 19.699", "As 6.096 3.543 19.835", "As 8.055 0.042 19.627", "As 10.142 3.635 19.698", "As 0.134 7.064 19.675", "As 2.190 10.578 19.814", "As 4.140 7.059 19.683", "As 6.079 -3.674 19.790", "As 8.105 7.084 19.806", "As 10.385 -3.439 19.631"]}, "run_times": ["r²SCAN relaxation of the perfect crystal, in the DFT code (2 atoms): 9 s on 8 vCPUs (AMD EPYC).", "r²SCAN relaxation and single point of the perfect alloy, in the DFT code, 3 runs (144 atoms): 561 to 668 s each on 16 vCPUs (AMD EPYC).", "r²SCAN relaxation and single point of the alloy, slipped on one plane, in the DFT code, 54 runs (144 atoms): 465 to 941 s each on 16 vCPUs (AMD EPYC).", "HSE06 single points on r²SCAN's structures, in the DFT code (144 atoms): 293 s on one H200.", "PBEsol search for the perfect crystal's volume, in the DFT code (2 atoms): 3 s on 8 vCPUs (AMD EPYC).", "PBEsol single points on r²SCAN's structures, in the DFT code, 19 runs (144 atoms): 127 to 183 s each on 16 vCPUs (AMD EPYC)."]}